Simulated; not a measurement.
{"formula": "Dy2Mn12P7", "space_group": "P-6", "property": "barrier to an atom's migration", "of": {"atom": "P", "mechanism": "vacancy", "path": "the easiest"}, "method": {"name": "r²SCAN in a supercell, on paths from nudged elastic bands in the learned potential PET-OMat", "program": "Our DFT code, with UPET 0.3.1 and ASE 3.30 for the paths", "known_error": "Nonmetals' vacancies in metals weren't tested against measurements, but plain r²SCAN missed 15 measured barriers of other vacancies by 0.12 eV on average; none of those tests was on a magnet."}, "notes": ["The barrier is the least energy, above the lowest form of one isolated vacancy, at which the hops that were found join into an endless path. The energy to make the vacancy, its binding to other defects, and zero-point motion are left out.", "The supercell has 126 atoms and repeats every 10.3 Å, with the crystal's lattice held. The vacancy is neutral, since the crystal is a metal.", "The potential's own figures and the hops' lengths come from structures that the learned potential PET-OMat relaxed and DFT didn't. The potential was trained on PBE.", "Only hops between P's own sites were tried, though in an alloy a path through another element's may be lower.", "An element's sites are numbered in the order in which the structure lists them.", "The search follows a limited number of forms and hops, and can miss a lower path.", "Fixed settings of the search for hops, unless a run says otherwise: BFGS relaxes the defect's forms to 0.015 eV/Å or for 150 steps, whichever comes first. Each hop is first relaxed halfway along, in up to 5 of the roomiest ways past the atoms in between. Only hops that may bear on a barrier, and a few more, get a band, by one of those ways. Another way gets one only if its middle lies below that band's top, so a lower way can be missed. A band starts with 5 to 9 images between its ends, and has springs of 1 eV/Å² and the improved tangent. FIRE moves it to 0.3 eV/Å or for 25 steps, and then, with its top image climbing and looser limits for the others, to 0.04 eV/Å or for 80 steps. A band that passes a resting place is split there. A top image that hasn't settled is then moved on its own, by BFGS. A hop is given up if its ends relax to other places, if over 0.12 eV/Å is left on its top image, or if an atom jumps over 2.2 Å between images. In a larger cell BFGS relaxes each form and saddle to 0.01 eV/Å or for 110 steps, with a saddle kept from moving along its unstable mode, or along its band if none is found. It counts as lost there if its fastest atom's distance to one of its 4 nearest neighbours changes by over 0.3 Å. Any band still running 120 minutes into the search is stopped, and so is any relaxation at 180 minutes.", "Fixed settings of the denser bands in PET-OMat: up to 12 hops that still have no saddle, and may decide the easiest path or the barrier that was asked for, get such bands from two starts, and keep the lower. Those have 7 to 35 images between their ends, whatever number the run has set, and springs of 5 eV/Å². FIRE moves them whole for up to 250 steps, and only then do their top images climb, by BFGS. They are given up 220 minutes into the search, and in this potential the search's other two limits on time are 180 minutes longer than usual.", "Fixed settings of DFT's correction of a hop: it takes up to 10 quasi-Newton steps, which start from the potential's force constants and move no atom over 0.2 Å. They end once the next is predicted to change the energy by under 0.02 eV, or 0.06 after the last that is allowed, and that change is added. A saddle whose first forces reach 0.15 eV/Å (rms) is also tested by a step off it, if any step is left.", "The remaining notes are on the crystal's structure and ground state.", "Dy is calculated as trivalent, with its 4f electrons held in the core, so their moment and levels are left out. Its PAW file is pslibrary's, regenerated with an added f projector that was set by agreement with VASP.", "r²SCAN can give a metal moments that are too large, or that the real one lacks, and can choose the wrong order.", "r²SCAN's large moments on Mn made several metals' volumes over 5% too large in our tests."], "caution": "Some of these results are doubtful; see the notes after them.", "structure": {"cell": {"a": 9.639, "c": 3.673}, "sites": [["Dy", "1a", 0, 0, 0], ["Dy", "1d", "1/3", "2/3", 0.5], ["Mn", "3j", 0.0986, 0.3821, 0], ["Mn", "3j", 0.3917, 0.2178, 0], ["Mn", "3k", 0.0511, 0.7645, 0.5], ["Mn", "3k", 0.5356, 0.1046, 0.5], ["P", "1e", "2/3", "1/3", 0], ["P", "3j", 0.0833, 0.6209, 0], ["P", "3k", 0.2485, 0.0445, 0.5]], "relaxed_in": "r²SCAN", "starting_structure": "a calculated one from the Materials Project"}, "values": {"barrier_eV": 0.42, "path_crosses_the_crystal": "along c", "hops_calculated_in_DFT": [{"between": "P1 and the split form on P1/P1", "length_Å": 1.83, "direction": "along c", "saddle_above_the_lowest_form_eV": 0.42}], "energy_above_the_lowest_form_eV": {"P1": 0.0, "the split form on P1/P1": 0.09}, "neighbours_of_the_moving_atom": {"at_the_limiting_saddle": "6 Mn at 2.35 to 2.39 Å", "nearest_other_atom_there": "Mn at 3.35 Å", "nearest_Mn_there_had_they_not_moved": "2.10 to 2.50 Å", "nearest_Mn_when_it_is_on_its_lattice_site": "9 at 2.30 to 2.65 Å"}, "by_the_learned_potential_alone": {"barrier_without_size_correction_eV": 0.49, "energies_along_the_limiting_hop_without_size_correction_eV": [0.24, 0.32, 0.43, 0.49, 0.38, 0.13, 0.0], "limiting_hop_bows_by_Å": 0.0}}, "ground_state": {"method": "r²SCAN", "program": "our DFT code", "energy_above_hull_meV_per_atom": 0, "magnetic_order_without_4f_moments": "antiferromagnetic"}, "notes_on_the_results": {"notes": ["As the potential relaxes it in this supercell, without DFT, the vacancy is split, with one P between two empty sites, P1 and P1, that lie 3.67 Å apart (that P has 9 Mn at 2.34 to 2.65 Å). It is 0.24 eV higher at P1, 0.98 eV higher at P2 and 1.43 eV higher at P3.", "The potential's figures are counted from its own lowest form, which it puts 0.24 eV below the one that is lowest in r²SCAN.", "The barrier isn't corrected for the strain between the defect and its periodic copies, which is often worth 0.1 eV. The potential's correction, from a cell of 252 atoms (12.1 Å), wasn't applied, since the potential misses r²SCAN's energy for a form or saddle here by over 0.2 eV. The potential's own barrier is about the same in both cells, at 0.49 and 0.48 eV.", "The supercell's net moment is 4.8 μB with the vacancy at rest, and 7.9 at the saddle. Each was started from one pattern of spins, and other states of the spins or orbitals, which weren't searched, could shift the barrier.", "On the potential's vacancy and saddle, r²SCAN found forces of 0.26 eV/Å (rms). Relaxing them in r²SCAN moved atoms by up to 0.21 Å. That took 3 steps for the vacancy and 3 steps for the saddle.", "Of 18 candidate hops, the potential has a finished band for 12. The search dropped 4 of the 18 beforehand, for lying over about 5 eV halfway or for sliding to another resting place. With no correction for the cell's size, it has the limiting hop's top at 0.49 eV. The lowest hops that this calculation left to the potential are one from the split form on P1/P1 to P2, in which 2 atoms move, but not in step, by 3.56 and 1.83 Å, with its top at 2.27 eV; one from P1 to P2, of 3.56 Å along ⟨2 −1 0⟩, at 2.28 eV; one from P2 to P2, of 3.67 Å along c, at 3.10 eV. Those with no finished band include one from P2 to P3, of 4.01 Å, whose roughly relaxed middle lies at 4.39 eV.", "No barrier is given for all three directions, since the lowest path that was found between P's own sites needs a hop of 4.02 Å, while Mn's lie 2.31 Å from them, so that a cycle of jumps through those, which isn't tried, may be lower.", "To the potential this lattice is stretched, with a mean tension of 12.1 GPa, which can shift its own values. PET-OMat takes no spins as input, and learned mostly from parallel ones.", "In the supercell the potential has 0.49 eV for the saddle that limits its own easiest path, and on the same structures, with no atom moved, a second potential, MACE-MPA-0, has 0.29 eV.", "The remaining notes are on the crystal's structure and ground state.", "A non-collinear magnetic order, of which none was calculated, is likely to be lower.", "In its magnetic order, a distortion strains the crystal by up to 0.3% and shifts atoms by up to 0.04 Å, which is averaged out in the structure that is given."]}, "run_times": {"this_property": ["The learned potential PET-OMat, relaxations and nudged elastic bands for a vacancy's hops, then single points of the smaller cell in MACE-MPA-0 (125 atoms, at least 12 paths, minima and saddles relaxed again with 251 atoms): 48 min on 16 vCPUs (AMD EPYC).", "The learned potential PET-OMat, finite-difference Hessian to precondition DFT's steps, 3 runs (125 atoms): 1.9 to 2.6 min each on 4 vCPUs (AMD EPYC), summing to 6.5 min.", "Our DFT code, r²SCAN single point, 13 runs (125 atoms, 40 k-points, spin-polarised): 9.1 to 24 min each on 16 vCPUs, summing to 2.8 h.", "Together these used 58 vCPU-hours."]}}